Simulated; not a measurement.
{"formula": "BaY4Si5O17", "space_group": "P2_1/m", "property": "orbital make-up of the electronic states", "method": {"name": "r²SCAN, with Löwdin's projections of the states", "program": "our DFT code", "known_error": "In our tests on 61 crystals, our DFT code and VASP agreed within 0.05 eV on a centre and 1 point on a share nine times in ten, but another choice of orbitals often changes a share by 10 to 60% of itself, and typically moves a centre by 0.1 eV, or by 0.3 for an early metal's d and 0.7 for a metal's p."}, "notes": ["Our DFT code projects the states on free atoms' orbitals, made orthogonal by Löwdin's method, and our own script averages over energy, so counts and shares are approximate.", "A shell's centre is the mean energy of the middle 80% of its filled states, over all its element's atoms, and its marks are the means around their 10% and 90% points. Its count includes its share of the bonds, so a formally empty shell has one too.", "What a shell has below the lowest energy that is counted, as in the 2s bands of N, O and F, is left out, so its count can be short.", "Energies are from the valence-band top, and states are counted down to −12 eV, or −17 for Ba 5p. A shell may have gaps between its marks, so its centre is a mean and needn't be a level. Weight in a distant band can pull a mark far out, and the centre too.", "The shares of the highest filled and the lowest empty state are means over any states that are degenerate with them. Those within 0.3 eV can differ, since a flatter band nearby can outweigh that state.", "The empty d shell of Ba is projected on for the shares, and not for the counts.", "The d shells of Ba and Y are wide enough to take in part of the neighbours' states, so their weight in the filled states can be too high.", "These states are calculated without spin–orbit coupling, which would split Ba 5p.", "The remaining notes are on the crystal's structure and ground state.", "The gap in r²SCAN is typically 20 to 30% too narrow, by our tests."], "caution": "Some of these results are doubtful; see the notes after them.", "values": {"filled_shells": {"Ba 5p": {"electrons_per_atom": 5.9, "centre_eV": -10.33, "lower_mark_eV": -10.5, "upper_mark_eV": -9.6}, "Y 4d": {"electrons_per_atom": 1.1, "centre_eV": -2.72, "lower_mark_eV": -4.8, "upper_mark_eV": -0.9}, "Si 3p": {"electrons_per_atom": 0.9, "centre_eV": -3.89, "lower_mark_eV": -6.1, "upper_mark_eV": -2.0}, "O 2p": {"electrons_per_atom": 5.1, "centre_eV": -2.22, "lower_mark_eV": -5.0, "upper_mark_eV": -0.4}}, "shares_within_0.3_eV_of_the_valence_band_top_percent": {"O 2p": 96, "Y 4d": 2, "the rest": 2}, "shares_within_0.3_eV_of_the_conduction_band_bottom_percent": {"Y 4d": 11, "O 2p": 3, "Ba 5d": 3, "Si 3p": 2, "the rest": 81}, "shares_of_the_highest_filled_state_percent": {"O 2p": 97, "Y 4d": 1, "the rest": 1}, "shares_of_the_lowest_empty_state_percent": {"Y 4d": 8, "Ba 5d": 2, "Si 3p": 2, "O 2p": 1, "the rest": 86}}, "structure": {"cell": {"a": 5.542, "b": 19.794, "c": 6.881, "beta": 106.65}, "sites": [["Ba", "2e", 0.2433, 0.25, 0.3107], ["Y", "4f", 0.3011, 0.0389, 0.6182], ["Y", "4f", 0.3523, 0.6584, 0.0185], ["Si", "2e", 0.0644, 0.25, 0.7807], ["Si", "4f", 0.1968, 0.0608, 0.0956], ["Si", "4f", 0.2284, 0.6358, 0.4927], ["O", "2a", 0, 0, 0], ["O", "2e", 0.3559, 0.25, 0.9186], ["O", "2e", 0.8665, 0.25, 0.9142], ["O", "4f", 0.0184, 0.1837, 0.6304], ["O", "4f", 0.0437, 0.1284, 0.1151], ["O", "4f", 0.1031, 0.5635, 0.5188], ["O", "4f", 0.3624, 0.6735, 0.703], ["O", "4f", 0.3696, 0.0732, 0.9412], ["O", "4f", 0.3741, 0.0342, 0.3131], ["O", "4f", 0.4194, 0.6295, 0.3516]], "relaxed_in": "r²SCAN", "starting_structure": "a calculated one from the Materials Project"}, "ground_state": {"method": "r²SCAN", "program": "our DFT code", "energy_above_hull_meV_per_atom": 0, "magnetic_order": "none"}, "notes_on_the_results": {"notes": ["The highest energy at which Ba 5p holds most of the states is −10.19 eV, and the next band begins 2.35 eV above that.", "The rest of the states lies in shells that aren't named, such as most elements' outer s, or in no orbital, as between the atoms. At the conduction-band bottom it is so large that the named shells are a poor description. Most metals' empty p shells aren't projected on, so their neighbours' counts and shares take in part of that weight."]}, "run_times": {"this_property": ["Our DFT code, r²SCAN single point with density of states, 2 runs (54 atoms, 60 k-points, 297-point k-mesh for the density of states): 2.9 to 3.0 min each on 16 vCPUs (AMD EPYC).", "Of these, the runs added for the analysis of the shells (methods run: r²SCAN) used 46 vCPU-minutes.", "Of these, the runs added for the analysis of the band edges (methods run: r²SCAN) used 47 vCPU-minutes.", "A calculation may also rest on runs that weren't added for it."]}}